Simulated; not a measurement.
{"formula": "Ni3(PO4)2", "space_group": "Cmce", "property": "band gap", "method": {"name": "HSE06, without phonons or spin–orbit coupling", "program": "dft", "known_error": "In our tests on 44 magnetic insulators of 3d metals, HSE06 missed the measured gap, mostly an edge of absorption, by 0.7 eV on average, and was usually too wide."}, "notes": ["The least direct gap is taken within one spin.", "HSE06's band edges were sought on its k-mesh, at points where the ground state's bands lie at or near their edges, and where its own levels pointed to a narrower gap. So a place that symmetry doesn't fix is usually taken from those bands, and is only rough.", "Excitations within a partly filled d shell can absorb light far below this gap.", "Coordinates of k are in the reciprocal axes of the conventional cell.", "The remaining notes are on the crystal's structure and ground state.", "r²SCAN+U can choose the wrong magnetic order, or give one to a crystal that really has none."], "caution": "The crystal's structure or ground state is in some doubt; see the notes after the results.", "values": {"band_gap_eV": 4.92, "gap_type": "between opposite spins", "valence_top_at": "zone-boundary point k = (0, 1, 0)", "conduction_bottom_at": "near k = (0.5, 0, 0)", "least_direct_gap_eV": 5.08, "least_direct_gap_at": "near k = (0.5, 0, 0)", "sizes_of_the_largest_moments_within_atomic_spheres_μB": {"Ni": 1.74}}, "measured": ["Measured on Ni3(PO4)2 (P21/c): band gap 4.74 eV (powder, diffuse reflectance)."], "structure": {"cell": {"a": 5.801, "b": 10.952, "c": 7.917}, "sites": [["Ni", "4a", 0, 0, 0], ["Ni", "8e", 0.25, 0.135, 0.25], ["P", "8f", 0, 0.1236, 0.6166], ["O", "8f", 0, 0.0098, 0.7421], ["O", "8f", 0, 0.2407, 0.7241], ["O", "16g", 0.2194, 0.1202, 0.5079]], "relaxed_in": "r²SCAN+U (U = 2.4 eV on Ni)", "starting_structure": "a calculated one from the Alexandria database"}, "ground_state": {"method": "r²SCAN+U", "program": "dft", "energy_above_hull_meV_per_atom": 23, "band_gap_eV": 3.64, "magnetic_order": "ferrimagnetic", "kind_of_order_is_decided_in_this_method": false}, "notes_on_the_results": {"notes": ["The valence top is in the majority spin, and the conduction bottom in the other.", "The remaining notes are on the crystal's structure and ground state.", "The crystal lies 23 meV per atom above another structure of this formula, a measured one (COD 9005770) in space group P2_1/c.", "The magnetic order is undecided, since the lowest states are too close to rank with confidence.", "The gap depends on the order: in r²SCAN+U and on the same k-points, another state, with opposed spins and no net moment, has a gap that is 0.07 eV narrower."]}, "run_times": {"this_property": ["HSE06 single point (26 atoms, 32 k-points, spin-polarised): 58 s on 16 vCPUs (AMD EPYC)."]}}